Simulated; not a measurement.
{"formula": "MgTi11O20", "space_group": "Cm", "property": "surface energy and band edges", "of": {"face": "(0 1 0)", "terminations": ["Ti2O2, with 2 O at 1.34 Å beneath it as cut", "2 O, with Ti2O2 at 0.50 Å, Ti2O2 at 1.82 Å, 2 O at 2.33 Å and MgTiO2 at 3.66 Å beneath it as cut"]}, "method": {"name": "r²SCAN+U (U = 1.4 eV on Ti) on a slab, with HSE06 for the band edges that are marked so", "program": "dft", "known_error": "Magnets with a gap are untested, and on ten faces of other crystals ionisation energies were on average 0.8 eV too low in r²SCAN and 0.4 eV off in HSE06, and up to 1.7 and 1.1 too low. No slab in those tests had a U."}, "notes": ["The moments are sizes, for each element's outermost atoms, however deep those lie. Each is within a sphere whose radius is about 0.4 of its atom's shortest bond, so a change in that bond at the face changes the value by that alone.", "The cut breaks 16.0 Ti–O (1.96 to 2.14 Å) bonds per nm², for the two new faces together.", "The slab's two sides differ, so its energy and stress are their means, and any pair of numbers is in the order of the terminations.", "The slab is bare and stoichiometric. A learned potential (PET-OMat) chose its cut and starting positions, from which r²SCAN+U relaxed it, with its middle held. A reconstruction may have been missed.", "The remaining notes are on the crystal's structure and ground state.", "r²SCAN+U can choose the wrong magnetic order, or give one to a crystal that really has none.", "A U can give moments to a compound with one d electron that really has none, as it does the metal SrVO₃, and VO₂, whose ions really pair."], "caution": "Some of these results are doubtful; see the notes after them.", "structure": {"cell": {"a": 7.582, "b": 19.996, "c": 5.304, "beta": 110.71}, "sites": [["Mg", "2a", -0.0064, 0, -0.0109], ["Ti", "2a", 0.4933, 0, 0.0038], ["Ti", "4b", 0.3029, 0.2499, 0.2266], ["Ti", "4b", 0.3251, 0.0942, 0.3398], ["Ti", "4b", 0.3325, 0.4069, 0.3457], ["Ti", "4b", 0.4681, 0.1563, 0.8864], ["Ti", "4b", 0.4669, 0.3443, 0.8829], ["O", "2a", 0.2902, 0, 0.1319], ["O", "2a", 0.7708, 0, 0.1489], ["O", "4b", 0.0137, 0.2503, 0.069], ["O", "4b", 0.0571, 0.4096, 0.2387], ["O", "4b", 0.0503, 0.0899, 0.2307], ["O", "4b", 0.2385, 0.3399, 0.9951], ["O", "4b", 0.251, 0.1605, 0.9911], ["O", "4b", 0.3733, 0.3185, 0.5096], ["O", "4b", 0.3808, 0.1845, 0.5324], ["O", "4b", 0.4189, 0.4328, 0.6901], ["O", "4b", 0.4301, 0.0656, 0.7288]], "relaxed_in": "r²SCAN+U (U = 1.4 eV on Ti)", "starting_structure": "a calculated one from the Materials Project", "slab": {"atoms": 192, "thickness_A": 30.0, "surface_cell": {"a": 7.58, "b": 10.64, "gamma": 111.1}}}, "values": {"mean_surface_energy_J_per_m2": 1.15, "ionisation_energy_eV": [2.47, 4.51], "electron_affinity_eV": [1.73, 3.77], "ionisation_energy_hse06_eV": [2.68, 4.89], "electron_affinity_hse06_eV": [1.22, 3.43], "mean_tensile_surface_stress_averaged_over_directions_N_per_m": 0.4, "outer_atoms_move_out_from_slab_middle_A": [{"Ti": -0.18, "O": 0.05}, {"O": {"least": -0.1, "greatest": 0.0}}], "moment_within_spheres_of_topmost_atoms_μB": [{"Ti": 0.68}, {"Ti": 0.01}], "their_moment_within_spheres_in_the_crystal_μB": [{"Ti": 0.66}, {"Ti": {"least": 0.07, "greatest": 0.6}}]}, "ground_state": {"method": "r²SCAN+U", "program": "dft", "energy_above_hull_meV_per_atom": 0, "magnetic_order": "antiferromagnetic"}, "notes_on_the_results": {"notes": ["Those differ slightly, which adds to the error of any difference between the runs, and can by itself fail a check.", "The slab was started in the crystal's magnetic order, and no other was tried, but the spins of some Ti atoms near a face turned over.", "In HSE06 the crystal and the slab may have their open shells in different states, so its band edges are less sure.", "In the slab's middle, the orbitals that have a U started from the crystal's own filling. Near its faces they went on from a thinner slab's, which had started from that too. The free atoms were slightly shaken. Some or all of the outer Ti ions ended in another filling than the crystal's. The outer ions' other fillings weren't searched, and one may lie lower.", "Another cut of this face, which the learned potential puts about as low or lower, wasn't calculated to the end or failed a check.", "The remaining notes are on the crystal's structure and ground state.", "An estimate puts this formula's other structure higher. It rests on a stored DFT result in the DFT code's r²SCAN+U+rVV10, shifted by a fit to the scale of the DFT code's r²SCAN+U. Only the shift depends on a structure that a learned potential relaxed."]}, "run_times": {"this_property": ["The learned potential PET-OMat, first guess at the structure, which DFT may not use (64 atoms): 11 s on 4 vCPUs (Intel Xeon).", "The learned potential PET-OMat, screening and relaxations of candidate slabs, 6 runs: from 8 s (at most 96 atoms) to 13 min (at most 200 atoms, 13 faces) on 16 vCPUs (AMD EPYC), summing to 18 min.", "r²SCAN+U single point, 10 runs (spin-polarised): from 60 s (64 atoms, 48 k-points) to 38 min (192 atoms, 8 k-points, cell with vacuum) on 16 vCPUs (AMD EPYC), summing to 1.9 h.", "r²SCAN+U single point, 3 runs (spin-polarised, cell with vacuum): from 34 min (192 atoms, 8 k-points) to 89 min (192 atoms, 32 k-points) on 32 vCPUs, summing to 3.0 h.", "r²SCAN+U single point, out of memory, 2 runs (spin-polarised, cell with vacuum): 13 s (320 atoms, 16 k-points) and 29 s (192 atoms, 32 k-points) on 32 vCPUs (AMD EPYC).", "r²SCAN+U relaxation in a fixed cell, with its SCF unconverged (128 atoms, 9 k-points, spin-polarised, cell with vacuum): 56 min on 32 vCPUs (AMD EPYC).", "r²SCAN+U relaxation in a fixed cell, out of memory (128 atoms, 9 k-points, spin-polarised, cell with vacuum): 29 s on 32 vCPUs (AMD EPYC).", "r²SCAN+U relaxation in a fixed cell (128 atoms, 9 k-points, spin-polarised, cell with vacuum, 14 steps): 3.4 h on 32 vCPUs (AMD EPYC).", "r²SCAN+U relaxation in a fixed cell, 2 runs (spin-polarised): 6.2 min (64 atoms, 48 k-points, 7 steps) and 50 min (128 atoms, 9 k-points, cell with vacuum, 10 steps) on 16 vCPUs (AMD EPYC).", "r²SCAN+U relaxation in a fixed cell (192 atoms, 9 k-points, spin-polarised, cell with vacuum, 12 steps): 19 min on 32 vCPUs (AMD EPYC).", "r²SCAN+U single point with band energies, 3 runs (spin-polarised): from 30 s (64 atoms, 12 k-points, bands at 1 k-point) to 22 min (192 atoms, 12 k-points, bands at 17 k-points, cell with vacuum) on 16 vCPUs (AMD EPYC), summing to 23 min.", "HSE06 single point with band energies (64 atoms, 10 k-points, bands at 2 k-points, spin-polarised): 2.8 min on 32 vCPUs (AMD EPYC).", "HSE06 single point, with its SCF unconverged (128 atoms, 6 k-points, spin-polarised, cell with vacuum): 26 min on 32 vCPUs (AMD EPYC).", "HSE06 single point (128 atoms, 6 k-points, spin-polarised, cell with vacuum): 12 h on 32 vCPUs (Intel Xeon).", "Together these used 686 vCPU-hours.", "These runs were for 5 cuts of its faces together."]}}